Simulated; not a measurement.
{"formula": "Cu2ZnSiTe2Se2", "space_group": "Fmm2", "property": "electronic permittivity and Born charges", "method": {"name": "HSE06 perturbation theory, with the ions held, on the structure from r²SCAN", "program": "dft", "known_error": "In our tests of HSE06 on 19 crystals without moments, the electronic permittivity was typically 2% from the measured one, and at worst 35% too low."}, "notes": ["The structure's stability wasn't tested in HSE06.", "The values leave out spin–orbit coupling.", "The remaining notes are on the crystal's structure and ground state.", "r²SCAN puts Cu's and Ag's filled d levels too high, so such a compound's gap is typically 0.6 to 1.1 eV too narrow, and can close."], "caution": "Some of these results are doubtful; see the notes after them.", "structure": {"cell": {"a": 8.094, "b": 8.215, "c": 11.456}, "sites": [["Cu", "8b", 0.25, 0.25, 0], ["Zn", "4a", 0, 0, 0.2297], ["Si", "4a", 0, 0, 0.7298], ["Te", "8c", 0, 0.2421, 0.8653], ["Se", "8d", 0.2351, 0, 0.6103]], "relaxed_in": "r²SCAN", "starting_structure": "a calculated one from the Open Quantum Materials Database"}, "values": {"electronic_permittivity": null, "refractive_index": null, "principal_refractive_indices": null, "birefringence": null, "reflectance_below_the_gap": null, "electronic_polarisability_Å3_per_formula_unit": null, "electronic_permittivity_tensor": null, "born_charges_e": null}, "ground_state": {"method": "r²SCAN", "program": "dft", "energy_above_hull_meV_per_atom": 48, "magnetic_order": "none"}, "notes_on_the_results": {"notes": ["The numbers that follow are only as calculated, and are too unsure to count as results. The response to a field didn't converge with the k-points of our usual mesh, and no finer one was run.", "Electronic permittivity ε∞, with the ions held: 7.34 along a, 7.94 along b and 7.93 along c, with a mean of 7.74. Well below the gap and above the vibrations, the mean gives a refractive index of 2.781, and the birefringence is 0.110.", "Born charges in e, as means over directions: Cu +0.84, Zn +2.23 (principal values +1.64, +2.41 and +2.64), Si +2.43, Te −1.31 (principal values −1.90, −1.31 and −0.72), Se −1.86 (principal values −2.65, −1.55 and −1.36).", "Where the gap without exact exchange is narrow or closed, as it is here, HSE06's electronic permittivity can be far off."]}, "run_times": {"this_property": ["HSE06 single point (8 atoms, 45 k-points): 23 s on 16 vCPUs (AMD EPYC).", "HSE06 DFPT permittivity and Born charges with their ground state (8 atoms, 45 k-points): 15 min on 16 vCPUs (AMD EPYC).", "Together these used 4.2 vCPU-hours."]}}